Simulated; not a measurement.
{"material": "amorphous SiO₂/largely crystalline HfO₂ with an oxide layer of 75% Y and 25% Mo", "family": "dipole layers between amorphous silica and largely crystalline hafnia", "design": {"dopant": "Y", "codopant": "Mo", "share": 25}, "added_cations_1e14_per_cm2": {"Mo": 1.81, "Y": 5.44}, "method": "Learned potentials made this structure. NEP89 quenched the two films, and PET-MAD relaxed them, and then, with every mass set to 25 u, melted the middle of the stack at 5000 K, held it at 3200 K for 4.5 ps, cooled it to 1400 K in 9 ps and then to 100 K, and relaxed it. r²SCAN at 500 eV (PAW, Γ point, dipole correction) then relaxed it for up to 12 steps, towards 0.12 eV/Å. Atoms tagged 0 stayed where the potentials put them, and those tagged 2 moved as one body. The undoped stacks' and crystalline oxides' values were calculated beforehand in the DFT code, with the same PAW files. A threshold shift is the vacuum step of a blank, which is the same stack with a layer of HfO₂, less this stack's.", "check_against_measurements": "This method missed its check: for six elements, differences between mean shifts were 0.32 V off, where 0.25 was allowed and predicting no change gives 0.44. That supports a large change's direction, and not its size. The other quantities are unchecked. No measured shift was compared for Mo. Measured with Y alone, in other stacks: −0.14 V for 0.1 nm of its oxide, and −0.22 V for 0.7 nm (Zheng et al., IEEE Transactions on Electron Devices, 2022).", "limits": "There is no silicon channel, gate metal or fixed charge, and the layer was put at the interface by hand. The potentials have no explicit long-range electrostatics. PET-MAD's energies favour large dipoles more than r²SCAN's do, so it probably exaggerates differences between layers. The slab's free faces can set its gap. The melt's height is fixed by an assumed volume for each oxide, which the added thickness mostly repeats.", "note": "This is one small glass. Its step scatters from glass to glass by 0.6 to 1.2 V, depending on the layer, so only the mean of many is a prediction. A state's shares are as the DFT code divides it among the atoms, and another division would give other shares.", "zero_of_the_shifts": "The blank only adds HfO₂ to HfO₂, which should shift nothing, yet its vacuum step lies 0.26 ± 0.05 V from that of the stack with no layer, for an unknown cause. So the zero of these shifts is unsure by about that much, and those from the blank were mostly more negative than the measured ones.", "threshold_shift_of_all_cells_V": {"mean": -0.419, "standard_error": 0.08, "cells": 128, "mean_from_the_stack_with_no_layer": -0.154}, "r2SCAN": {"vacuum_step_hafnia_less_silica_eV": -2.028, "slab_gap_eV": 3.249, "highest_filled_state_shares": {"Si": 0.03, "O": 0.96, "Hf": 0.0, "Y": 0.01, "Mo": 0.0}, "lowest_empty_state_shares": {"Si": 0.0, "O": 0.37, "Hf": 0.01, "Y": 0.05, "Mo": 0.57}, "threshold_shift_V": 0.761, "largest_force_left_eV_per_angstrom": 0.088, "dopants": {"Mo": {"effective_coordination_number": 3.76, "oxygen_bond_angstrom": 1.773, "share_of_its_oxygens_on_Si": 0.12, "share_of_its_oxygens_on_Hf": 0.0}, "Y": {"effective_coordination_number": 5.69, "oxygen_bond_angstrom": 2.297, "share_of_its_oxygens_on_Si": 0.46, "share_of_its_oxygens_on_Hf": 0.46}}, "Si_O_Si_bridges": 41, "oxygens_on_one_Si": 14, "O_O_bonds": 0}, "structure_from_the_learned_potentials": {"cell_angstrom": [10.5, 10.5, 30.0], "elements": "Si O Si O O O O O O Si O O Si O O O Si O O O Si O O O Si O O O O O Si O Si Si Si Si Si Si O O O O O Si Si O O O Si O O Si O Si Si O O Si O Si O O O O Si O O O O O Si O O O O Hf O O O O Hf O O Hf O Hf Hf O O O O O Hf O Hf O Hf O Hf Hf Hf O Hf O Hf O Hf O Hf O O Hf O O Hf O Hf O O O O O O Hf Hf Hf Hf O O O O Hf O O O O O O O O O Hf O O Y Mo O Y O O O O O Y O Mo Y O O O O Y O Y O O O", "tags": "11010110011110111000000011111010111100011100100100101001100110111001000112222112122212121111211211121212221122211211221112111221122222221111221211111111111111111111111", "positions_angstrom": [[9.224, 3.767, 13.116], [8.036, 0.166, 12.659], [9.562, 9.841, 6.701], [0.361, 5.297, 10.232], [8.583, 8.67, 6.093], [7.74, 1.814, 16.787], [8.279, 9.965, 18.043], [3.155, 3.699, 8.256], [9.185, 4.072, 5.996], [5.11, 6.072, 11.011], [1.064, 10.31, 10.052], [0.518, 6.983, 12.221], [7.633, 7.602, 9.887], [2.905, 9.26, 7.989], [3.508, 9.292, 10.486], [6.344, 2.96, 10.591], [2.147, 9.216, 9.559], [1.441, 1.63, 7.692], [7.373, 2.01, 6.176], [2.531, 6.176, 7.706], [7.741, 3.559, 6.627], [5.068, 5.57, 7.986], [2.299, 7.861, 5.765], [6.284, 1.317, 8.447], [8.883, 0.862, 17.472], [1.41, 2.933, 10.045], [9.207, 7.247, 10.148], [5.364, 4.865, 12.031], [7.435, 8.178, 13.345], [8.574, 0.166, 7.718], [7.109, 8.212, 14.925], [7.752, 3.458, 8.283], [4.161, 8.869, 11.894], [7.252, 2.328, 9.398], [6.406, 3.627, 12.09], [7.094, 9.41, 12.294], [7.122, 0.737, 7.191], [2.515, 6.272, 6.088], [0.587, 4.054, 7.711], [2.984, 8.955, 13.024], [6.048, 2.69, 13.343], [3.809, 5.652, 10.087], [2.121, 0.061, 5.788], [1.067, 1.28, 6.123], [0.943, 5.781, 13.289], [4.037, 5.784, 5.611], [10.129, 0.573, 5.788], [1.362, 7.765, 9.817], [3.575, 5.255, 8.54], [0.416, 9.106, 7.213], [7.902, 4.264, 12.328], [7.108, 8.424, 6.792], [7.765, 4.726, 17.19], [5.492, 5.781, 6.425], [1.964, 9.177, 6.662], [7.394, 8.926, 10.789], [5.468, 9.74, 12.387], [1.657, 3.068, 8.428], [7.347, 8.009, 8.351], [0.862, 4.037, 11.11], [6.53, 6.47, 10.288], [6.373, 9.893, 6.632], [4.632, 7.338, 11.874], [1.721, 4.672, 12.329], [0.241, 6.889, 10.596], [0.985, 2.749, 5.414], [1.237, 5.369, 5.54], [8.536, 1.623, 10.046], [6.233, 7.219, 6.159], [6.572, 4.59, 6.099], [0.334, 4.105, 6.111], [8.025, 7.192, 15.857], [5.613, 7.674, 15.305], [2.299, 8.159, 22.766], [0.536, 3.226, 24.581], [4.048, 7.046, 23.053], [5.794, 5.639, 22.567], [7.359, 9.563, 20.682], [4.067, 1.63, 20.924], [7.552, 0.419, 24.518], [5.772, 0.325, 20.374], [4.044, 3.23, 24.579], [0.543, 0.417, 24.524], [4.042, 1.795, 23.054], [5.758, 1.793, 18.883], [0.548, 7.043, 23.059], [9.283, 5.444, 20.508], [7.54, 3.229, 24.577], [4.043, 4.304, 20.729], [2.547, 2.66, 16.304], [2.573, 1.544, 18.87], [0.27, 4.585, 16.92], [9.29, 4.379, 24.154], [0.529, 1.156, 20.856], [5.846, 5.518, 20.396], [2.286, 0.382, 22.569], [0.596, 7.884, 19.06], [2.313, 6.686, 19.048], [7.28, 3.135, 18.391], [2.29, 4.378, 24.154], [2.406, 0.331, 20.43], [5.792, 2.91, 22.759], [9.394, 5.976, 16.82], [4.041, 5.67, 24.52], [0.538, 1.792, 23.052], [4.054, 8.478, 24.581], [7.615, 8.362, 19.192], [9.1, 6.678, 18.786], [5.793, 4.38, 24.148], [7.548, 8.479, 24.579], [5.799, 8.162, 22.758], [4.01, 8.084, 19.24], [10.35, 0.928, 16.884], [9.291, 5.639, 22.573], [2.167, 5.234, 20.392], [3.295, 2.684, 13.699], [9.301, 9.631, 24.15], [9.302, 8.16, 22.766], [2.832, 10.196, 15.526], [2.577, 4.19, 18.578], [7.571, 6.8, 20.922], [0.553, 8.475, 24.586], [6.054, 6.928, 18.881], [4.052, 2.945, 19.252], [9.135, 0.44, 20.486], [7.543, 1.795, 23.048], [5.801, 9.628, 24.149], [7.671, 4.285, 20.091], [4.11, 9.626, 20.645], [5.796, 0.386, 22.567], [7.539, 5.671, 24.526], [7.548, 7.046, 23.054], [4.045, 0.419, 24.523], [2.289, 2.907, 22.769], [9.297, 0.385, 22.563], [2.284, 5.634, 22.571], [0.504, 6.771, 20.865], [7.471, 1.539, 20.971], [4.228, 6.842, 20.843], [1.751, 6.107, 14.618], [0.542, 5.668, 24.531], [2.3, 9.628, 24.155], [5.616, 9.422, 18.601], [9.29, 2.913, 22.761], [5.803, 6.004, 16.767], [1.755, 9.78, 14.137], [3.95, 7.526, 17.254], [7.277, 1.371, 14.499], [9.052, 1.863, 18.878], [0.378, 4.268, 20.158], [0.927, 0.521, 13.196], [10.009, 5.062, 13.745], [9.737, 9.096, 19.894], [4.852, 9.582, 16.309], [2.097, 9.226, 19.205], [3.946, 2.83, 15.236], [2.249, 5.863, 16.683], [0.476, 7.268, 17.16], [8.968, 2.617, 14.161], [0.56, 8.714, 14.663], [5.081, 1.457, 15.679], [10.026, 0.816, 11.267], [4.415, 4.581, 15.798], [0.891, 2.655, 17.848], [10.212, 3.14, 11.89], [5.524, 4.334, 18.591], [6.96, 9.765, 15.414]]}, "structure_after_r2SCAN": {"cell_angstrom": [10.5, 10.5, 30.0], "elements": "Si O Si O O O O O O Si O O Si O O O Si O O O Si O O O Si O O O O O Si O Si Si Si Si Si Si O O O O O Si Si O O O Si O O Si O Si Si O O Si O Si O O O O Si O O O O O Si O O O O Hf O O O O Hf O O Hf O Hf Hf O O O O O Hf O Hf O Hf O Hf Hf Hf O Hf O Hf O Hf O Hf O O Hf O O Hf O Hf O O O O O O Hf Hf Hf Hf O O O O Hf O O O O O O O O O Hf O O Y Mo O Y O O O O O Y O Mo Y O O O O Y O Y O O O", "tags": "11010110011110111000000011111010111100011100100100101001100110111001000112222112122212121111211211121212221122211211221112111221122222221111221211111111111111111111111", "positions_angstrom": [[9.12, 3.877, 13.028], [8.129, 0.179, 12.496], [9.562, 9.841, 6.701], [0.405, 5.354, 10.069], [8.583, 8.67, 6.093], [7.717, 1.586, 16.308], [8.335, 9.891, 17.74], [3.155, 3.699, 8.256], [9.185, 4.072, 5.996], [5.03, 6.194, 11.002], [1.036, 10.364, 9.995], [0.422, 6.992, 12.092], [7.612, 7.618, 9.858], [2.905, 9.26, 7.989], [3.465, 9.429, 10.505], [6.317, 3.062, 10.562], [2.139, 9.285, 9.532], [1.441, 1.63, 7.692], [7.373, 2.01, 6.176], [2.531, 6.176, 7.706], [7.741, 3.559, 6.627], [5.068, 5.57, 7.986], [2.299, 7.861, 5.765], [6.284, 1.317, 8.447], [8.913, 0.686, 16.951], [1.344, 2.925, 10.031], [9.172, 7.232, 10.087], [5.263, 4.991, 12.033], [7.587, 8.147, 13.054], [8.574, 0.166, 7.718], [7.148, 8.137, 14.612], [7.752, 3.458, 8.283], [4.171, 9.023, 11.888], [7.22, 2.356, 9.388], [6.327, 3.786, 12.024], [7.177, 9.438, 12.123], [7.122, 0.737, 7.191], [2.515, 6.272, 6.088], [0.587, 4.054, 7.711], [3.135, 9.243, 13.132], [5.947, 2.851, 13.284], [3.763, 5.715, 10.073], [2.121, 0.061, 5.788], [1.067, 1.28, 6.123], [0.903, 5.842, 13.143], [4.037, 5.784, 5.611], [10.129, 0.573, 5.788], [1.358, 7.833, 9.769], [3.575, 5.255, 8.54], [0.416, 9.106, 7.213], [7.793, 4.471, 12.322], [7.108, 8.424, 6.792], [7.789, 4.494, 16.587], [5.492, 5.781, 6.425], [1.964, 9.177, 6.662], [7.398, 9.029, 10.605], [5.565, 9.817, 12.305], [1.657, 3.068, 8.428], [7.347, 8.009, 8.351], [0.783, 4.098, 10.997], [6.477, 6.544, 10.317], [6.373, 9.893, 6.632], [4.538, 7.464, 11.843], [1.626, 4.677, 12.239], [0.22, 6.93, 10.466], [0.985, 2.749, 5.414], [1.237, 5.369, 5.54], [8.488, 1.666, 10.059], [6.233, 7.219, 6.159], [6.572, 4.59, 6.099], [0.334, 4.105, 6.111], [7.986, 7.115, 15.591], [5.641, 7.552, 14.792], [2.305, 7.826, 22.138], [0.542, 2.893, 23.953], [4.054, 6.713, 22.424], [5.799, 5.306, 21.939], [7.322, 9.214, 20.106], [4.075, 1.32, 20.3], [7.558, 0.086, 23.89], [5.786, 0.008, 19.724], [4.05, 2.897, 23.951], [0.548, 0.084, 23.896], [4.047, 1.462, 22.426], [5.788, 1.548, 18.294], [0.554, 6.71, 22.431], [9.324, 5.11, 19.888], [7.546, 2.896, 23.949], [4.074, 3.99, 20.149], [2.527, 2.579, 15.589], [2.613, 1.25, 18.238], [0.321, 4.315, 16.452], [9.296, 4.045, 23.526], [0.531, 0.806, 20.217], [5.844, 5.231, 19.789], [2.292, 0.049, 21.941], [0.595, 7.562, 18.484], [2.328, 6.379, 18.47], [7.288, 2.934, 17.826], [2.296, 4.045, 23.526], [2.41, 0.039, 19.798], [5.798, 2.577, 22.131], [9.47, 5.681, 16.142], [4.046, 5.337, 23.892], [0.544, 1.459, 22.424], [4.06, 8.145, 23.953], [7.683, 8.0, 18.659], [9.148, 6.329, 18.21], [5.799, 4.047, 23.52], [7.553, 8.146, 23.951], [5.804, 7.829, 22.129], [4.006, 7.806, 18.667], [10.315, 0.661, 16.218], [9.297, 5.306, 21.945], [2.19, 4.914, 19.809], [3.326, 2.505, 13.028], [9.307, 9.298, 23.522], [9.307, 7.827, 22.137], [2.566, 10.12, 15.608], [2.598, 3.885, 18.012], [7.594, 6.504, 20.307], [0.558, 8.142, 23.958], [6.05, 6.676, 18.315], [4.082, 2.647, 18.657], [9.13, 0.123, 19.809], [7.549, 1.462, 22.42], [5.806, 9.295, 23.521], [7.66, 4.004, 19.539], [4.111, 9.328, 20.055], [5.801, 0.053, 21.939], [7.545, 5.338, 23.898], [7.554, 6.712, 22.425], [4.05, 0.086, 23.894], [2.295, 2.574, 22.141], [9.302, 0.052, 21.934], [2.29, 5.301, 21.943], [0.528, 6.432, 20.273], [7.495, 1.216, 20.32], [4.215, 6.527, 20.242], [1.836, 6.205, 14.337], [0.548, 5.334, 23.903], [2.305, 9.295, 23.526], [5.568, 9.188, 17.983], [9.296, 2.58, 22.132], [5.85, 5.818, 16.17], [1.635, 9.875, 14.096], [3.951, 7.264, 16.691], [7.175, 1.29, 14.18], [9.184, 1.731, 18.276], [0.416, 3.94, 19.601], [0.888, 0.673, 13.161], [9.946, 5.153, 13.768], [9.708, 8.699, 19.354], [4.73, 9.377, 15.793], [2.08, 8.917, 18.64], [3.978, 2.705, 14.567], [2.363, 5.548, 16.274], [0.471, 6.989, 16.599], [8.835, 2.684, 13.998], [0.442, 8.707, 14.308], [4.944, 1.235, 15.12], [10.063, 0.917, 11.198], [4.393, 4.44, 15.256], [0.94, 2.36, 17.21], [10.06, 3.32, 11.768], [5.527, 4.091, 17.99], [6.943, 9.67, 15.106]]}, "run_times": ["melt and quench of 2 cells with the learned potential PET-MAD, 64 runs (167 atoms): 3,238 to 5,527 s each on 4 vCPUs (AMD EPYC, Intel Xeon).", "r²SCAN relaxation, 128 runs (167 atoms): 131 to 953 s each on 16 vCPUs (AMD EPYC, Intel Xeon).", "HSE06 single point, 4 runs (167 atoms): 482 to 805 s each on 16 vCPUs (AMD EPYC, Intel Xeon)."]}